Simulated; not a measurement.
{"formula": "Mg2Al3Si2", "space_group": "C2/m", "property": "electric field gradients and quadrupole couplings", "method": {"name": "r²SCAN", "program": "dft", "known_error": "In our tests on 74 crystals, 83 quadrupole couplings of various elements lay typically 10% from the measured ones, and within 25% four times in five, though small ones can be far off."}, "notes": ["The gradients are for atoms at rest. Vzz is the tensor's principal value of largest size. A coupling is the size of eQVzz/h, for the isotope's tabulated quadrupole moment Q (Stone, IAEA, INDC(NDS)-0833, 2021). A site's number counts its element's sites in the structure's order."], "caution": "Some of these results are doubtful; see the notes after them.", "structure": {"cell": {"a": 9.669, "b": 3.963, "c": 6.53, "beta": 100.43}, "sites": [["Mg", "4i", 0.3714, 0, 0.6679], ["Al", "2a", 0, 0, 0], ["Al", "4i", 0.3149, 0, 0.1245], ["Si", "4i", 0.0901, 0, 0.6453]], "relaxed_in": "r²SCAN", "starting_structure": "a calculated one from the Alexandria database"}, "values": {"sites": {"Mg": {"Vzz_1e21_V_per_m2": -0.57, "asymmetry": 0.23, "isotope": "25Mg", "quadrupole_coupling_size_MHz": 2.73, "highest_NQR_line_MHz": 0.809}, "Al1": {"Vzz_1e21_V_per_m2": -0.67, "asymmetry": 0.07, "Vzz_axis": "along c", "isotope": "27Al", "quadrupole_coupling_size_MHz": 2.36, "highest_NQR_line_MHz": 0.708}, "Al2": {"Vzz_1e21_V_per_m2": 0.82, "asymmetry": 0.54, "Vzz_axis": "at 77° to its shortest bond (to Si)", "isotope": "27Al", "quadrupole_coupling_size_MHz": 2.9, "highest_NQR_line_MHz": 0.829}, "Si": {"Vzz_1e21_V_per_m2": 0.82, "asymmetry": 0.23}}}, "ground_state": {"method": "r²SCAN", "program": "dft", "energy_above_hull_meV_per_atom": 134, "magnetic_order": "none"}, "notes_on_the_results": {"notes": ["By Löwdin's projections, Al1's p orbital along the axis of Vzz holds 0.74 electrons, and the two across it 0.76 each on average; Al2's p orbital along the axis of Vzz holds 0.86 electrons, and the two across it 0.74 each on average. These counts move charge from anions to cations, so they compare only between sites with like neighbours, and to about 0.03 electron. In our tests an imbalance of under 0.2 electron followed the gradient poorly.", "At Mg and Si, a coarser mesh of k-points may change the gradient by up to a quarter, or by 0.04 × 10²¹ V/m² where it is small."]}, "run_times": {"this_property": ["r²SCAN single point with electric field gradients, 2 runs (7 atoms): 10 s (1,600 k-points) and 11 s (3,750 k-points) on 16 vCPUs (AMD EPYC).", "r²SCAN single point (7 atoms, 784 k-points): 6 s on 16 vCPUs (AMD EPYC).", "Together these used 7.2 vCPU-minutes."]}}